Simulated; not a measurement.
{"formula": "Ca5Au2Zn", "space_group": "I4/mcm", "property": "relaxed structure and formation energy", "method": {"name": "r²SCAN", "program": "dft", "known_error": "On alloys and other crystals with few anions or none in our tests, it missed measured formation enthalpies by 0.05 eV per atom and volumes by 1.5% on average. Its competing phases and elements may have used any of our builds. Put on one zero, their energies agreed within 0.13 meV per atom in nine of ten, but about one magnetic run in fifty ended in another state."}, "notes": ["A learned potential took the relaxation's first steps, and DFT finished it. No distortion of lower symmetry was looked for, except any that an order of spins or orbitals brings, so the crystal may be unstable against one.", "The values with spin–orbit coupling rest on a further run, with no atom moved. All the others leave it out.", "The hull is built from a list of measured and predicted phases of these elements, in the same method. Most of those were relaxed by a learned potential and then loosely by DFT, which in a few left the potential's cell as it was.", "In our tests the cohesive energies of 22 transition metals missed by 0.4 eV per atom on average, and a compound carries its elements' errors in proportion.", "The states at the Fermi level are averaged over about 0.1 eV.", "A label such as Ca1 counts that element's sites, in the structure's order.", "The formation energy is relative to fcc Ca, fcc Au and hcp Zn.", "Our list of phases has no other structure of this formula, so none was compared."], "structure": {"cell": {"a": 7.944, "c": 14.471}, "sites": [["Ca", "4c", 0, 0, 0], ["Ca", "16l", 0.167, 0.667, 0.1418], ["Au", "8h", 0.3698, 0.8698, 0], ["Zn", "4a", 0, 0, 0.25]], "relaxed_in": "r²SCAN", "before_relaxation": {"source": "a guess, made by putting other elements into a known structure and scaling its cell", "space_group": "I4/mcm", "cell": {"a": 7.956, "c": 14.368}, "sites": [["Ca", "4c", 0, 0, 0], ["Ca", "16l", 0.1656, 0.6656, 0.1396], ["Au", "8h", 0.3699, 0.8699, 0], ["Zn", "4a", 0, 0, 0.25]]}}, "values": {"formation_energy_eV_per_atom": -0.546, "energy_above_hull_meV_per_atom": 6, "cohesive_energy_eV_per_atom": 2.89, "band_gap_eV": 0.0, "states_at_fermi_level_per_eV_per_atom": 0.66, "unenhanced_sommerfeld_coefficient_mJ_per_K2_per_mol_of_atoms": 1.56, "density_g_per_cm3": 4.8, "volume_Å3_per_atom": 28.54, "magnetic_order": "none", "formation_energy_with_spin_orbit_eV_per_atom": -0.554, "band_gap_with_spin_orbit_eV": 0.0, "states_at_fermi_level_with_spin_orbit_per_eV_per_atom": 0.69, "dimensions_of_bonding": 3, "is_polar": false, "nearest_neighbours_Å": {"Au–Au": 2.92, "Ca–Au": 3.07, "Ca–Zn": 3.35}, "neighbours": {"Ca1": "4 Au at 3.11 Å, 8 Ca at 3.60 Å and 2 Zn at 3.62 Å", "Ca2": "3 Au (1 at 3.07 and 2 at 3.14 Å), 2 Zn at 3.35 Å and 4 Ca (2 at 3.60, 1 at 3.64 and 1 at 3.75 Å)", "Au": "1 Au at 2.92 Å and 8 Ca (2 at 3.07, 2 at 3.11 and 4 at 3.14 Å)", "Zn": "10 Ca (8 at 3.35 and 2 at 3.62 Å)"}, "lowest_mixture_of_other_formulas": [{"formula": "Ca5Au2", "space_group": "C2/c", "share_of_atoms": 0.613, "formation_energy_eV_per_atom": -0.573, "structure_is_from": "the Materials Project"}, {"formula": "Ca5Au3", "space_group": "I4/mcm", "share_of_atoms": 0.2, "formation_energy_eV_per_atom": -0.71, "structure_is_from": "the Materials Project"}, {"formula": "CaZn2", "space_group": "Imma", "share_of_atoms": 0.188, "formation_energy_eV_per_atom": -0.318, "structure_is_from": "the Materials Project"}], "energy_above_that_mixture_meV_per_atom": 6}, "notes_on_the_results": {"notes": ["No lower state came from starting with parallel spins. The first, coarse run had moments, which died in the relaxation."]}, "run_times": {"relaxation_and_ground_state": ["The learned potential PET-MAD, first guess at the structure, which DFT may not use (16 atoms): 15 s on 4 vCPUs (AMD EPYC).", "r²SCAN single point, 5 runs (16 atoms): from 17 s (75 k-points, light settings) to 74 s (3×3×3 k-mesh, spin-polarised) on 4 vCPUs (Intel Xeon), summing to 4.0 min.", "r²SCAN relaxation, 2 runs (16 atoms, 5×5×5 k-mesh, spin-polarised, 5 steps): 47 s to 1.8 min each on 16 vCPUs (Intel Xeon).", "r²SCAN single point with band energies (16 atoms, 5×5×5 k-mesh, bands at 61 k-points): 21 s on 16 vCPUs (Intel Xeon).", "r²SCAN single point with density of states (16 atoms, 75 k-points, 600-point k-mesh for the density of states): 13 s on 16 vCPUs (AMD EPYC).", "r²SCAN+SOC single point with density of states (16 atoms, 75 k-points, 600-point k-mesh for the density of states): 90 s on 16 vCPUs (Intel Xeon).", "Together these used 92 vCPU-minutes."]}}